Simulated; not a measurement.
{"formula": "MgTiO3", "space_group": "Pnma", "property": "band gap under pressure", "method": {"name": "r²SCAN, from cells of slightly less and more volume with the shape and atoms relaxed, at 0 K", "program": "dft", "known_error": "In our tests of r²SCAN on nine mostly stiff crystals without moments, the gap's dE/d ln V was on average 1.0 eV from the measured one and its dE/dP 7 meV per GPa, though a soft crystal's error per GPa can be many times that."}, "notes": ["The remaining notes are on the crystal's structure and ground state.", "The gap in r²SCAN is typically 20 to 30% too narrow, by our tests."], "caution": "The crystal's structure or ground state is in some doubt; see the notes after the results.", "structure": {"cell": {"a": 5.272, "b": 7.402, "c": 5.039}, "sites": [["Mg", "4c", 0.0586, 0.25, 0.4874], ["Ti", "4a", 0, 0, 0], ["O", "4c", 0.4437, 0.25, 0.6256], ["O", "8d", 0.1887, 0.5663, 0.6837]], "relaxed_in": "r²SCAN", "starting_structure": "a calculated one from the Alexandria database"}, "values": {"gap_slope_with_pressure_meV_per_GPa": 8.7, "gap_slope_with_log_volume_eV": -1.73, "least_direct_gap_slope_with_log_volume_eV": -1.73, "hydrostatic_bulk_modulus_GPa": 200}, "measured": ["Measured on MgTiO3 (R-3): bulk modulus 161 GPa (single crystal, high-pressure single-crystal X-ray diffraction)."], "ground_state": {"method": "r²SCAN", "program": "dft", "energy_above_hull_meV_per_atom": 81, "band_gap_eV": 2.87, "magnetic_order": "none"}, "notes_on_the_results": {"notes": ["With 2% less and more volume (steps of 0.02 in ln V), and the shape and atoms relaxed, the pressure changes by +4.15 and −3.84 GPa, which is a bulk modulus of 200 GPa. Each 1% of volume changes a by 0.26%, b by 0.36% and c by 0.38%.", "The r²SCAN gap changes by +34 meV when squeezed and by −36 meV when stretched, so dE/d ln V is −1.73 eV and dE/dP is 8.7 meV per GPa.", "The gap stays direct, so the least direct gap has nearly the same slope.", "The remaining notes are on the crystal's structure and ground state.", "The crystal lies 81 meV per atom above another structure of this formula, a measured one (COD 9003758) in space group R-3."]}, "run_times": {"this_property": ["r²SCAN relaxation in a fixed cell, 6 runs (20 atoms, 200 k-points): from 11 s (1 step) to 27 s (5 steps) on 16 vCPUs, summing to 1.8 min.", "r²SCAN single point with band energies, 3 runs (20 atoms, bands at 42 k-points): from 16 s (75 k-points) to 17 s (54 k-points) on 4 vCPUs (Intel Xeon), summing to 50 s.", "Together these used 33 vCPU-minutes."]}}